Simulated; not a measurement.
{"formula": "Ir2InB2", "space_group": "I4/mmm", "property": "optical response and colour of a metal", "method": {"name": "r²SCAN", "program": "dft", "known_error": "In our tests on 21 metals, its reflectance near 633 nm missed the measured one by 4 percentage points in the median, but by 19 to 28 in copper, TiN and AuAl₂, and in an earlier test by 38 in VN."}, "notes": ["The spectrum is that of independent particles, without local fields or spin–orbit coupling. The free electrons' damping isn't calculated, but taken as 0.1 eV. The transitions between bands are smeared by 0.1 eV, and their lifetimes, which would smooth peaks and dips, are left out.", "A reflectance is a flat surface's at normal incidence, and the colour is that of its mirror reflection in daylight. They and ε are means over polarisations. The film is free-standing and has that mean ε, and the sunlight is AM1.5G. The sphere is far smaller than the wavelength, and a value for a range is a mean over photon energy. The dip is the lowest clear local minimum from 390 to 750 nm, and its place is only rough.", "The lowest plasmon is taken as the first energy at which ε₁ rises through zero with an ε₂ under 2, or under 5 if that zero is sharp. The strongest peak of energy loss can lie far higher. Over 8 eV ε₁ often grazes zero, so the plasmon can be many eV wide, and another zero could have counted. Its energy hasn't been tested against measurement."], "structure": {"cell": {"a": 2.945, "c": 14.547}, "sites": [["Ir", "4e", 0, 0, 0.3563], ["In", "2a", 0, 0, 0], ["B", "4d", 0, 0.5, 0.25]], "relaxed_in": "r²SCAN", "starting_structure": "a calculated one, made by putting other elements into a structure from the Materials Project or the Crystallography Open Database and relaxing it with the learned potential PET-OMat"}, "values": {"unscreened_plasma_energy_of_free_electrons_eV": 3.26, "least_unscreened_plasma_energy_over_polarisations_eV": 2.93, "polarisation_of_plasmon_and_onset": "across c", "lowest_plasmon_eV": 10.23, "interband_onset_eV": null, "reflectance_percent": {"450 nm": 42, "550 nm": 44, "633 nm": 42, "650 nm": 42}, "permittivity_at_633_nm": {"ε1": 14, "ε2": 14}, "dip_in_reflectance": {"wavelength_nm": 690, "reflectance_percent": 42}, "interband_ε2": {"0.5 eV": 28, "0.75 eV": 21, "1 eV": 17, "1.25 eV": 14, "1.5 eV": 13, "2 eV": 14, "3 eV": 16, "5 eV": 14}, "colour_CIELAB": {"L*": 72, "a*": -1, "b*": 0, "C*": 1}, "sunlight_absorbed_by_an_opaque_piece_percent": 54, "daylight_through_a_10_nm_film_percent": 26, "width_of_hyperbolic_range_eV": 0.0, "absorption_of_a_small_sphere_in_water_um2_per_um3": {"400 to 700 nm": 9.5, "700 to 1350 nm": 6.2}, "mean_interband_ε2_from_800_to_2500_nm": 18}, "ground_state": {"method": "r²SCAN", "program": "dft", "energy_above_hull_meV_per_atom": 13, "magnetic_order": "none"}, "notes_on_the_results": {"notes": ["The free electrons' plasma energy is 3.26 eV (3.4 across c and 2.9 along c). The plasmon is given for light polarised across c, where the crystal conducts best. That polarisation's ε₁ first rises through zero at 1.17 eV, but with an ε₂ of 16 that is too damped to count as a plasmon. The lowest zero that is sharp, or has little loss, is the plasmon at 10.23 eV.", "Up to 8 eV, the mean ε₂ of the transitions between bands has local peaks of 18 at 3.1 eV and 15 at 5.2 eV. For light polarised across c, the ε₂ of the transitions between bands is already over 1 at 0.3 eV, the lowest energy that is looked at, so no onset is given. A clear window, in which it stays under 1 just above the plasmon, is looked for only where the plasmon lies under 5 eV.", "At 633 nm, by axis, ε is 7.4 + 11i across c and 26 + 20i along c. Depending on the polarisation, it reflects 37% across c and 51% along c, a contrast of 14 points.", "The absorption of a small sphere of it in water has no strong, clear peak between 0.5 and 5 eV, but rises to 28 μm² per μm³ by 5 eV. The sphere's plasmon needs ε₁ near −3.5 and a small ε₂.", "From 5.57 eV to 6.41 eV, ε₁ is negative for one polarisation and positive for another, and that is the widest of several such stretches. But to count as hyperbolic it has to be larger in size than ε₂ in both, and no such range is 0.05 eV wide. Within that stretch it comes nearest at 6.24 eV, where ε is 0.85 + 9.9i across c and −2.6 + 9.8i along c."]}, "run_times": {"this_property": ["r²SCAN single point with independent-particle optics (5 atoms, 1,125 k-points, 31 empty bands, k·p interpolation between the k-points): 3.8 min on 4 vCPUs (AMD EPYC)."]}}